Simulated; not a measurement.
{"formula": "Y5Rh4Pd", "space_group": "P4/mmm", "property": "orbital make-up of the electronic states", "method": {"name": "r²SCAN, with Löwdin's projections of the states", "program": "our DFT code", "known_error": "In our tests on 61 crystals, our DFT code and VASP agreed within 0.05 eV on a centre and 1 point on a share nine times in ten, but another choice of orbitals often changes a share by 10 to 60% of itself, and typically moves a centre by 0.1 eV, or by 0.3 for an early metal's d and 0.7 for a metal's p."}, "notes": ["Our DFT code projects the states on free atoms' orbitals, made orthogonal by Löwdin's method, and our own script averages over energy, so counts and shares are approximate.", "A shell's centre is the mean energy of the middle 80% of its filled states, over all its element's atoms, and its marks are the means around their 10% and 90% points. Its count includes its share of the bonds, so a formally empty shell has one too.", "Energies are from the Fermi level, and states are counted down to −12 eV, or −17 for Y 4d. A shell may have gaps between its marks, so its centre is a mean and needn't be a level. Weight in a distant band can pull a mark far out, and the centre too.", "Densities of states are of both spins, and are converged to about 5%, except beside narrow peaks and in dips. Those at the Fermi level are averaged over about 0.1 eV, so beside a steep edge they take in its tail.", "The rest of the states lies in shells that aren't named, such as most elements' outer s, or in no orbital, as between the atoms. Most metals' empty p shells aren't projected on, so their neighbours' counts and shares take in part of that weight.", "The d shell of Y is wide enough to take in part of the neighbours' states, so its weight in the filled states and at the Fermi level can be too high."], "values": {"filled_shells": {"Y 4d": {"electrons_per_atom": 2.0, "centre_eV": -2.55, "lower_mark_eV": -3.9, "upper_mark_eV": -0.7}, "Rh 4d": {"electrons_per_atom": 8.4, "centre_eV": -2.48, "lower_mark_eV": -3.5, "upper_mark_eV": -1.5}, "Pd 4d": {"electrons_per_atom": 9.3, "centre_eV": -3.45, "lower_mark_eV": -4.2, "upper_mark_eV": -2.3}}, "states_at_the_fermi_level_per_eV_per_atom": 0.48, "mean_states_per_eV_per_atom_in_ranges_from_the_fermi_level": {"−1.5 to 0 eV": 0.47, "−0.3 to 0 eV": 0.41, "0 to 0.3 eV": 0.54, "0 to 1.5 eV": 0.68}, "shares_at_the_fermi_level_percent": {"Y 4d": 41, "Rh 4d": 34, "Pd 4d": 4, "the rest": 21}, "states_at_the_fermi_level_per_eV_per_atom_of_its_element": {"Y 4d": 0.39, "Rh 4d": 0.4, "Pd 4d": 0.19}}, "structure": {"cell": {"a": 3.407, "c": 17.424}, "sites": [["Y", "1a", 0, 0, 0], ["Y", "2g", 0, 0, 0.1981], ["Y", "2g", 0, 0, 0.3957], ["Rh", "2h", 0.5, 0.5, 0.0992], ["Rh", "2h", 0.5, 0.5, 0.2982], ["Pd", "1d", 0.5, 0.5, 0.5]], "relaxed_in": "r²SCAN", "starting_structure": "a calculated one from the Alexandria database"}, "ground_state": {"method": "r²SCAN", "program": "our DFT code", "energy_above_hull_meV_per_atom": 7, "magnetic_order": "none"}, "notes_on_the_results": {"notes": ["Within 1.5 eV of the Fermi level the density of states, per eV and atom and averaged over about 0.1 eV, is highest (0.93) at the upper end of that range. Within 1.5 eV of the Fermi level it is lowest (0.35) at −0.40 eV."]}, "run_times": {"this_property": ["Our DFT code, r²SCAN single point with density of states (10 atoms, 300 k-points, 1,444-point k-mesh for the density of states): 18 s on 16 vCPUs (AMD EPYC)."]}}